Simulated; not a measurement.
{"formula": "Sr2Ni3IrSn4", "space_group": "P-4m2", "property": "electric field gradients and quadrupole couplings", "method": {"name": "r²SCAN", "program": "our DFT code", "known_error": "These runs use our DFT code's usual PAW data, as the ground state did."}, "notes": ["The gradients are for atoms at rest. Vzz is the tensor's principal value of largest size. A coupling is the size of eQVzz/h, for the isotope's tabulated quadrupole moment Q (Stone, IAEA, INDC(NDS)-0833, 2021). A site's number counts its element's sites in the structure's order.", "Spin–orbit coupling is left out, which can move the gradients at and beside Ir and Sn. In our tests it moved some heavy elements' by next to nothing, and Bi's in Bi₂Se₃ by over half.", "The gradients are those of the magnetic state, whose order, uneven filling of the orbitals or slight distortion can give a site a gradient or an asymmetry that the structure's symmetry forbids. Where it makes a site's atoms differ, the largest is given. An NQR line leaves out the hyperfine field of that order, which would split it."], "caution": "The crystal's structure or ground state is in some doubt; see the notes after the results.", "structure": {"cell": {"a": 4.439, "c": 10.671}, "sites": [["Sr", "2g", 0, 0.5, 0.2477], ["Ni", "1a", 0, 0, 0], ["Ni", "2g", 0, 0.5, 0.6268], ["Ir", "1b", 0.5, 0.5, 0], ["Sn", "1c", 0.5, 0.5, 0.5], ["Sn", "1d", 0, 0, 0.5], ["Sn", "2g", 0, 0.5, 0.8691]], "relaxed_in": "r²SCAN", "starting_structure": "a calculated one from the Alexandria database"}, "values": {"sites": {"Sr": {"Vzz_1e21_V_per_m2": -0.94, "asymmetry": 0.41, "isotope": "87Sr", "quadrupole_coupling_size_MHz": 6.91, "highest_NQR_line_MHz": 1.14}, "Ni1": {"Vzz_1e21_V_per_m2": -3.52, "asymmetry": 0.0, "isotope": "61Ni", "quadrupole_coupling_size_MHz": 13.8, "highest_NQR_line_MHz": 6.89}, "Ni2": {"Vzz_1e21_V_per_m2": -2.6, "asymmetry": 0.05, "isotope": "61Ni", "quadrupole_coupling_size_MHz": 10.2, "highest_NQR_line_MHz": 5.09}, "Ir": {"Vzz_1e21_V_per_m2": -2.59, "asymmetry": 0.0, "Vzz_axis": "along c", "isotope": "191Ir", "quadrupole_coupling_size_MHz": 51.2, "highest_NQR_line_MHz": 25.6}, "Sn1": {"Vzz_1e21_V_per_m2": -14.6, "asymmetry": 0.0}, "Sn2": {"Vzz_1e21_V_per_m2": -14.2, "asymmetry": 0.0}, "Sn3": {"Vzz_1e21_V_per_m2": 7.22, "asymmetry": 0.09}}}, "ground_state": {"method": "r²SCAN", "program": "our DFT code", "energy_above_hull_meV_per_atom": 31, "magnetic_order": "ferromagnetic", "kind_of_order_is_decided_in_this_method": false}, "notes_on_the_results": {"notes": ["By Löwdin's projections in our DFT code, Ir's d orbitals hold 8.21 electrons, and dxy + dx²−y² − (dxz + dyz)/2 − dz² is −0.17, with z along the axis of Vzz. These counts move charge from anions to cations, so they compare only between sites with like neighbours, and to about 0.03 electron. A positive imbalance makes Vzz more positive, but uneven p orbitals, which aren't counted, often outweigh it.", "The gradient at Ir is less sure than the known error says.", "The gradient at Ni1 and Ni2 is less sure than the known error says. In our repeats of gradients over 0.3 × 10²¹ V/m² that passed our other checks, our DFT code's and VASP's sizes differed by over a quarter at 17 of 48 sites of Ni, against 4% of the sites of most other elements.", "At Sr, Ni1, Ni2, Sn1, Sn2 and Sn3, a coarser mesh of k-points may change the gradient by up to a quarter, or by 0.04 × 10²¹ V/m² where it is small.", "The remaining notes are on the crystal's structure and ground state.", "The magnetic order is undecided, since the lowest states are too close to rank with confidence. DFT often gives a metal weak moments that the real one lacks, so this one's may not be real."]}, "run_times": {"this_property": ["Our DFT code, r²SCAN single point with electric field gradients (10 atoms, 1,960 k-points, spin-polarised): 2.1 min on 16 vCPUs (Intel Xeon).", "Our DFT code, r²SCAN single point with electric field gradients on a coarser k-mesh as a check (10 atoms, 864 k-points, spin-polarised): 2.7 min on 4 vCPUs (Intel Xeon).", "Our DFT code, r²SCAN single point (10 atoms, 512 k-points, spin-polarised): 63 s on 16 vCPUs (AMD EPYC).", "Together these used 61 vCPU-minutes."]}}